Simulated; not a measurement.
{"material": "amorphous Nb₅₁Bi₄₀Hf₉ oxide", "family": "optical oxide films and glasses", "design": {"base": "Nb", "second": "Hf", "second_percent": 9, "third": "Bi", "third_percent": 40, "fourth": null, "fourth_percent": 0}, "nominal_atomic_percent": {"Bi": 13.09, "Hf": 2.95, "Nb": 16.69, "O": 67.27}, "method": "One cell of this glass, which learned potentials quenched from the melt and DFT then relaxed. One cell's values scatter about the glass's. Springs kept the hot anions from pairing. So fast a quench leaves more disorder than a real glass has, and the composition may really crystallise or unmix. VASP then calculated the cells in r²SCAN+rVV10 at one k-point, without spin. A cell counts as relaxed if no force is over 0.15 eV/Å. A learned potential proposes how the ions follow a strain or a field, and directions in which it slides are pinned. That can leave one cell's modulus a fifth too high. The moduli are Voigt's averages, an upper bound. Neighbours are counted within 1.32 times the cation's usual distance to its three nearest anions, and their means are over the cations. The mean bond length averages each kind of bond's median. The formation energy is from the elements' crystals and molecules, whose runs had their own cutoff and k-meshes, with no correction. The electrons' responses are plain r²SCAN's. The spectrum is of independent electrons on a finer mesh, with the empty bands raised by HSE06's shift. Tauc's line is fitted where α is 30,000 to 200,000 per cm, and no gap is given where it ends well below the cells' lowest transitions. The index is at 633 nm, from ε∞ in a finite field, with that spectrum's dispersion.", "check_against_measurements": {"summary": "Against measurements on dense films and bulk glasses of oxides and oxynitrides, this method's mean error, and its root-mean-square error in a change, were: density 1% low and 5% (45 cases); Young's modulus 18% low and 21% (29 cases); index 1% high and 3% (34 cases); dielectric constant κ 3% low and 37% (76 cases); Tauc gap 13% low and 23% (31 cases, and 1 with no value). Over amorphous materials of all sorts, they were 1% high and 2% for 50 bond lengths, and 1% high and 13% for 53 coordination numbers. No formation energy or thermal conductivity was compared.", "properties": {"density": {"bar": "met", "least_change_taken_as_resolved": "12%"}, "Young's modulus": {"bar": "missed, with an error in a change of 21% (23% among films), against a bar of 11% and 64% for predicting no change", "least_change_taken_as_resolved": "26%"}, "refractive index": {"bar": "missed, with an error in a change of 4.1% among films, against a bar of 3.5% and 19% for predicting no change", "least_change_taken_as_resolved": "7%"}, "dielectric constant κ": {"bar": "missed, with an error in a change of 37% (45% among films), against a bar of 15% and 90% for predicting no change", "least_change_taken_as_resolved": "57%"}, "Tauc gap": {"bar": "missed, with an error in a change of 23%, against a bar of 9% and 39% for predicting no change", "least_change_taken_as_resolved": "26%"}, "mean bond length": {"bar": "missed, with an error in a change of 2.7% among films, against a bar of 2% and 22% for predicting no change", "least_change_taken_as_resolved": "4%"}, "mean coordination number": {"bar": "missed, with an error in a change of 13% (15% among films), against a bar of 10% and 69% for predicting no change", "least_change_taken_as_resolved": "17%"}}}, "atoms_in_the_cell": {"Bi": 13, "Hf": 3, "Nb": 17, "O": 68}, "density_g_per_cm3": 6.36, "youngs_modulus_gpa": 52.86, "mean_coordination": 5.636, "mean_bond_length_angstrom": 2.133, "formation_energy_ev_per_atom": -2.455, "bulk_modulus_gpa": 40.561, "shear_modulus_gpa": 20.603, "failures": [], "structure_from_the_learned_potential": {"cubic_cell_side_angstrom": 11.703, "positions_angstrom": {"Bi": [[4.701, 0.312, 9.199], [1.053, 7.035, 7.353], [9.861, 0.438, 2.838], [10.956, 9.029, 4.473], [6.466, 1.586, 2.782], [6.869, 5.84, 8.77], [3.032, 3.601, 0.269], [4.558, 3.394, 6.354], [4.445, 8.467, 7.208], [9.567, 7.417, 10.895], [2.914, 9.662, 4.006], [1.356, 2.922, 8.172], [6.822, 9.533, 2.322]], "Hf": [[3.508, 5.596, 9.286], [0.125, 4.162, 4.94], [9.994, 1.901, 9.966]], "Nb": [[11.501, 3.692, 1.214], [9.309, 6.343, 2.501], [7.408, 9.014, 5.827], [5.825, 8.645, 10.454], [1.878, 11.425, 6.84], [3.979, 11.44, 0.851], [1.115, 0.603, 11.466], [3.016, 6.226, 4.047], [10.095, 11.701, 6.737], [8.133, 3.811, 4.866], [8.308, 10.958, 10.096], [6.931, 2.957, 10.919], [6.911, 0.312, 6.636], [11.461, 9.793, 9.133], [0.253, 9.793, 1.312], [4.462, 6.531, 1.331], [9.804, 4.582, 7.55]], "O": [[9.645, 9.409, 10.043], [1.404, 10.548, 8.475], [7.015, 11.471, 8.902], [5.009, 9.518, 9.001], [8.273, 5.373, 3.831], [6.066, 6.012, 1.698], [10.222, 11.382, 4.88], [1.678, 5.232, 8.26], [0.073, 7.983, 9.136], [11.131, 5.459, 6.527], [5.693, 1.574, 7.383], [2.822, 1.242, 7.376], [0.473, 10.436, 10.9], [0.089, 0.786, 6.986], [4.884, 8.211, 0.285], [10.682, 7.071, 3.398], [6.0, 10.307, 6.575], [6.317, 4.65, 10.605], [2.151, 10.858, 1.167], [4.975, 10.79, 11.122], [6.267, 9.007, 4.298], [9.455, 5.803, 8.846], [6.702, 0.619, 4.896], [2.888, 7.419, 8.365], [3.682, 5.728, 11.383], [10.108, 5.136, 1.348], [9.945, 11.702, 9.01], [8.691, 1.266, 6.856], [0.329, 1.431, 10.01], [8.611, 7.558, 1.315], [3.827, 7.651, 2.828], [1.408, 3.265, 6.003], [10.861, 9.916, 7.303], [1.21, 2.176, 0.872], [7.787, 11.532, 2.408], [11.552, 3.369, 3.072], [2.69, 7.884, 5.173], [1.256, 5.686, 4.309], [9.962, 3.498, 5.504], [7.286, 9.807, 11.201], [2.888, 0.687, 10.894], [3.327, 10.211, 6.688], [4.822, 4.781, 7.963], [10.405, 9.987, 2.62], [7.026, 7.634, 6.943], [10.7, 3.158, 8.443], [8.413, 10.478, 6.684], [1.119, 4.712, 0.481], [4.048, 5.354, 5.225], [5.553, 1.859, 10.392], [10.406, 2.746, 0.041], [11.364, 0.006, 1.113], [11.266, 8.333, 0.534], [8.597, 0.755, 11.103], [4.994, 10.617, 2.243], [8.331, 2.452, 3.602], [6.292, 3.507, 5.098], [2.916, 3.659, 9.848], [8.066, 4.481, 6.825], [1.42, 10.929, 5.053], [4.337, 1.428, 1.38], [7.196, 2.712, 1.028], [8.889, 8.598, 4.729], [7.463, 7.539, 10.16], [1.175, 9.06, 2.835], [5.151, 7.004, 9.442], [3.399, 5.216, 2.393], [8.352, 3.027, 9.657]]}}, "structure_relaxed_by_dft": {"cubic_cell_side_angstrom": 11.562, "positions_angstrom": {"Bi": [[4.572, 0.306, 9.186], [0.97, 7.043, 7.301], [9.721, 0.542, 2.708], [10.575, 8.697, 4.18], [6.306, 1.462, 2.853], [6.821, 5.849, 8.685], [3.01, 3.54, 0.41], [4.453, 3.312, 6.398], [4.319, 8.306, 7.187], [9.612, 7.342, 10.732], [2.923, 9.512, 4.027], [1.35, 2.963, 8.059], [6.852, 9.342, 2.375]], "Hf": [[3.444, 5.591, 9.299], [0.061, 4.172, 4.77], [9.867, 1.911, 9.698]], "Nb": [[11.259, 3.756, 1.155], [8.696, 6.15, 2.256], [7.128, 8.859, 5.695], [5.774, 8.672, 10.36], [1.787, 11.342, 6.623], [3.944, 11.354, 0.952], [1.097, 0.648, 11.324], [3.05, 6.021, 3.92], [9.961, 11.494, 6.547], [7.979, 3.616, 4.895], [8.23, 10.799, 10.138], [6.933, 2.952, 10.879], [6.825, 0.237, 6.657], [11.369, 9.836, 9.016], [0.304, 9.626, 1.273], [4.802, 6.309, 1.391], [9.697, 4.61, 7.362]], "O": [[9.648, 9.403, 10.139], [1.479, 10.473, 8.359], [6.932, 11.146, 8.885], [4.713, 9.445, 8.959], [8.054, 5.102, 3.846], [6.561, 6.111, 1.917], [10.085, 11.311, 4.709], [1.563, 5.209, 8.236], [11.526, 7.973, 9.043], [10.957, 5.552, 6.246], [5.662, 1.517, 7.399], [2.884, 1.166, 7.108], [0.644, 10.285, 10.761], [0.08, 0.821, 6.856], [5.113, 8.042, 0.408], [10.094, 6.77, 3.312], [5.877, 10.082, 6.666], [6.369, 4.696, 10.709], [2.178, 10.712, 1.281], [4.924, 10.631, 11.065], [5.812, 8.823, 4.356], [9.39, 5.909, 8.588], [6.548, 0.41, 4.902], [2.763, 7.381, 8.419], [3.802, 5.691, 11.374], [9.678, 5.037, 1.147], [9.886, 11.499, 8.883], [8.565, 1.219, 6.853], [0.355, 1.4, 9.814], [8.545, 7.626, 1.136], [3.896, 7.395, 2.675], [1.369, 3.348, 5.87], [10.87, 9.813, 7.102], [1.164, 2.226, 0.875], [7.707, 11.363, 2.37], [11.165, 3.279, 2.967], [2.615, 7.592, 5.017], [1.294, 5.445, 3.806], [9.853, 3.424, 5.513], [7.235, 9.802, 11.356], [2.912, 0.743, 10.837], [3.095, 9.871, 6.364], [4.765, 4.806, 7.973], [10.225, 9.833, 2.404], [6.967, 7.393, 6.765], [10.663, 3.245, 8.301], [8.341, 10.247, 6.514], [1.093, 4.788, 0.626], [3.946, 5.178, 5.233], [5.531, 1.889, 10.343], [10.334, 2.773, 11.434], [11.266, 11.558, 1.02], [11.317, 8.11, 0.467], [8.494, 0.875, 10.941], [5.04, 10.654, 2.313], [8.254, 2.205, 3.69], [6.125, 3.263, 5.066], [2.854, 3.674, 9.819], [7.908, 4.402, 6.799], [1.488, 11.034, 4.789], [4.207, 1.523, 1.473], [7.152, 2.661, 1.131], [8.389, 8.726, 4.201], [7.423, 7.764, 9.845], [1.084, 8.871, 2.855], [5.083, 6.989, 9.415], [3.876, 4.916, 2.397], [8.27, 3.106, 9.486]]}}, "run_times": ["melt and quench on the learned potential PET-MAD-S 1.6 (with VASP's single points, to correct its pressure), 6 runs (100 to 101 atoms): 10,911 to 14,157 s each on 4 vCPUs (AMD EPYC, Intel Xeon).", "r²SCAN+rVV10 relaxation in VASP, 6 runs (100 to 101 atoms): 651 to 1,829 s each on 16 vCPUs (AMD EPYC, Intel Xeon).", "r²SCAN response to a field in VASP, with no result, 2 runs: 6,465 to 8,384 s each on 16 vCPUs (AMD EPYC).", "r²SCAN+rVV10 elastic constants in VASP, 6 runs (100 to 101 atoms): 1,032 to 2,048 s each on 16 vCPUs (AMD EPYC, Intel Xeon).", "HSE06 levels in VASP, 4 runs (100 to 101 atoms): 288 to 379 s each on 16 vCPUs (AMD EPYC, Intel Xeon).", "r²SCAN optical spectrum in VASP, 4 runs (100 to 101 atoms): 1,030 to 1,299 s each on 16 vCPUs (AMD EPYC).", "r²SCAN response to a field in VASP, 2 runs (101 atoms): 1,422 to 8,030 s each on 16 vCPUs (AMD EPYC, Intel Xeon).", "r²SCAN response to a field in VASP (again, by damped steps, as the Born charges had missed their sum rule), with no result: 6,244 s on 16 vCPUs (Intel Xeon).", "r²SCAN response to a field in VASP (again, by damped steps, as the Born charges had missed their sum rule) (101 atoms): 3,561 s on 16 vCPUs (Intel Xeon).", "r²SCAN+rVV10 force constants in VASP (101 atoms): 770 s on 16 vCPUs (Intel Xeon)."]}